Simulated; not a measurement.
{"formula": "K2GdCl5", "space_group": "Pnma", "property": "relaxed structure and formation energy", "method": {"name": "r²SCAN+rVV10", "program": "dft"}, "notes": ["A learned potential took the relaxation's first steps, and DFT finished it. No distortion of lower symmetry was looked for, except any that an order of spins or orbitals brings, so the crystal may be unstable against one.", "The hull is built from a list of measured and predicted phases of these elements, in the same method. Most of those were relaxed by a learned potential and then loosely by DFT, which in a few left the potential's cell as it was.", "A label such as Cl1 counts that element's sites, in the structure's order.", "The formation energy is relative to bcc K, ferromagnetic hcp Gd and Cl₂ molecules.", "Our list of phases has no other structure of this formula, so none was compared.", "The relaxed crystal is itself among the listed phases, one from the Materials Project.", "The gap of a halide in r²SCAN+rVV10 is typically 25 to 35% too narrow, by our tests.", "r²SCAN+rVV10 can choose the wrong magnetic order, or give one to a crystal that really has none."], "caution": "Some of these results are doubtful; see the notes after them.", "values": {"formation_energy_eV_per_atom": -2.558, "energy_above_hull_meV_per_atom": 0, "cohesive_energy_eV_per_atom": 4.14, "band_gap_eV": 4.0, "gap_is_direct": false, "least_direct_gap_eV": 4.02, "density_g_per_cm3": 3.27, "volume_Å3_per_atom": 26.21, "magnetic_order": "ferromagnetic", "kind_of_order_is_decided_in_this_method": false, "net_moment_μB_per_formula_unit": 7.0, "dimensions_of_bonding": 3, "is_polar": false, "nearest_neighbours_Å": {"Gd–Cl": 2.69, "K–Cl": 3.1}, "neighbours": {"K": "9 Cl (8 at 3.10 to 3.31 and 1 at 3.75 Å)", "Gd": "7 Cl at 2.69 to 2.80 Å", "Cl1": "1 Gd at 2.73 Å and 4 K (2 at 3.10 and 2 at 3.13 Å)", "Cl2": "1 Gd at 2.69 Å and 4 K (2 at 3.19 and 2 at 3.26 Å)", "Cl3": "1 Gd at 2.71 Å and 4 K (2 at 3.11 and 2 at 3.15 Å)", "Cl4": "2 Gd at 2.76 and 2.80 Å (107° apart) and 3 K (1 at 3.30, 1 at 3.31 and 1 at 3.75 Å)"}, "lowest_mixture_of_other_formulas": [{"formula": "K3GdCl6", "space_group": "P2_1/c", "share_of_atoms": 0.625, "formation_energy_eV_per_atom": -2.482, "structure_is_from": "the Materials Project"}, {"formula": "KGdCl4", "space_group": "P-1", "share_of_atoms": 0.375, "formation_energy_eV_per_atom": -2.582, "structure_is_by_analogy": true}], "energy_above_that_mixture_meV_per_atom": -39}, "structure": {"cell": {"a": 12.466, "b": 8.58, "c": 7.841}, "sites": [["K", "8d", 0.1711, 0.0064, 0.0586], ["Gd", "4c", 0.006, 0.25, 0.5768], ["Cl", "4c", 0.0077, 0.25, 0.9251], ["Cl", "4c", 0.1821, 0.25, 0.3774], ["Cl", "4c", 0.295, 0.25, 0.8406], ["Cl", "8d", 0.0746, 0.5444, 0.6686]], "relaxed_in": "r²SCAN+rVV10", "before_relaxation": {"source": "a calculated one from the Materials Project", "space_group": "Pnma", "cell": {"a": 12.695, "b": 8.614, "c": 7.954}, "sites": [["K", "8d", 0.1719, 0.0041, 0.0526], ["Gd", "4c", 0.005, 0.25, 0.5752], ["Cl", "4c", 0.0096, 0.25, 0.9193], ["Cl", "4c", 0.1776, 0.25, 0.3754], ["Cl", "4c", 0.2978, 0.25, 0.8386], ["Cl", "8d", 0.0758, 0.5431, 0.6638]]}}, "notes_on_the_results": {"notes": ["The lowest orders that were compared lie within 1 meV per magnetic atom of each other, so in this method the crystal would order only below about 10 K, if at all, unless other pairs of spins couple more strongly.", "Through its 7 Cl, Gd shares edges with 2 Gd. That count leaves out K.", "The magnetic order is undecided, since the lowest states are too close to rank with confidence.", "The band gap runs from the top of the valence bands at Γ in the majority spin to the bottom of the conduction bands at Γ in the other. The least direct gap within one spin lies at a point near k = (0, 0.41, 0.34). Here k is in the reciprocal axes of the conventional cell."], "on_the_method": {"known_error": "On compounds with a large volume per atom in our tests, it missed measured formation enthalpies by 0.06 eV per atom and volumes by 1.7% on average. Its competing phases and elements may have used any of our builds. Put on one zero, their energies agreed within 0.13 meV per atom in nine of ten, but about one magnetic run in fifty ended in another state."}}, "run_times": {"relaxation_and_ground_state": ["The learned potential PET-OMat, first guess at the structure, which DFT may not use (32 atoms): 13 s on 4 vCPUs (AMD EPYC).", "r²SCAN+rVV10 single point, 14 runs (spin-polarised): from 15 s (32 atoms, 8 k-points, light settings) to 2.0 min (32 atoms, 64 k-points) on 4 vCPUs, summing to 15 min.", "r²SCAN+rVV10 single point, 2 runs (64 atoms, spin-polarised): 36 s (9 k-points, light settings) and 2.0 min (32 k-points) on 16 vCPUs (Intel Xeon).", "r²SCAN+rVV10 relaxation (32 atoms, 18 k-points, spin-polarised, 5 steps): 2.0 min on 4 vCPUs (Intel Xeon 6975P-C).", "r²SCAN+rVV10 single point with band energies (32 atoms, 64 k-points, bands at 47 k-points, spin-polarised): 5 s on one H100 GPU.", "r²SCAN+rVV10 single point with band energies (32 atoms, 64 k-points, bands at 17 k-points, spin-polarised): 56 s on 16 vCPUs (Intel Xeon).", "r²SCAN+rVV10 single point with band energies (32 atoms, 64 k-points, bands at 10 k-points, spin-polarised): 96 s on 4 vCPUs (AMD EPYC 9R45).", "Together these used 2.2 vCPU-hours and 5 s of an H100."]}}